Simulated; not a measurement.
{"material": "amorphous SiO₂/largely crystalline HfO₂ with an oxide layer of 50% La and 50% Na, at 10.9×10¹⁴ cations/cm²", "family": "thinner and thicker dipole layers between amorphous silica and largely crystalline hafnia", "design": {"dopant": "Na", "codopant": "La", "share": 50, "cations": 12}, "added_cations_1e14_per_cm2": {"La": 5.44, "Na": 5.44}, "method": "Learned potentials made this structure. NEP89 quenched the two films, and PET-MAD relaxed them, and then, with every mass set to 25 u, melted the middle of the stack at 5000 K, held it at 3200 K for 4.5 ps, cooled it to 1400 K in 9 ps and then to 100 K, and relaxed it. r²SCAN at 500 eV (PAW, Γ point, dipole correction) then relaxed it for up to 12 steps, towards 0.12 eV/Å. Atoms tagged 0 stayed where the potentials put them, and those tagged 2 moved as one body. The undoped stacks' and crystalline oxides' values were calculated beforehand in the DFT code, with the same PAW files. A threshold shift is the vacuum step of a blank, which is the same stack with a layer of HfO₂, less this stack's. The blank's layer has as many cations as this one. What HSE06 adds to the blank is taken from a blank with eight. No cell was tested for whether bonds still join the silica to the hafnia.", "check_against_measurements": "At this dose the method failed its check. With La, Al and Y, mean shifts from the blank were 0.37 V off, where predicting no shift gives 0.29, though the three came out in the measured order. From the stack with no layer, which wasn't the check's zero, they were 0.20 V off. The measured values were interpolated or scaled from other doses, and the other elements and quantities are unchecked at this one. Measured with La alone, in other stacks: −55 mV for each 10¹⁴/cm² (Suarez-Segovia et al., IEEE Electron Device Letters), and −0.35 V from a cap of unknown dose (Sato et al., VLSI Symposium 2008). No measured shift was compared for Na.", "limits": "There is no silicon channel, gate metal or fixed charge, and the layer was put at the interface by hand. The potentials have no explicit long-range electrostatics. PET-MAD's energies favour large dipoles more than r²SCAN's do, so it probably exaggerates differences between layers. The slab's free faces can set its gap. The melt's height is fixed by an assumed volume for each oxide, which the added thickness mostly repeats.", "note": "This is one small glass. Its step scatters from glass to glass by 0.6 to 1.2 V, depending on the layer, so only the mean of many is a prediction. A state's shares are as the DFT code divides it among the atoms, and another division would give other shares.", "zero_of_the_shifts": "The blank only adds HfO₂ to HfO₂, which should shift nothing, yet its vacuum step lies 0.41 ± 0.05 V from that of the stack with no layer, for an unknown cause. So the zero of these shifts is unsure by about that much, and those from the blank were mostly more negative than the measured ones.", "threshold_shift_of_all_cells_V": {"mean": -1.613, "standard_error": 0.081, "cells": 126, "mean_from_the_stack_with_no_layer": -1.198}, "r2SCAN": {"vacuum_step_hafnia_less_silica_eV": -1.695, "slab_gap_eV": 3.068, "highest_filled_state_shares": {"O": 0.93, "Si": 0.06, "Hf": 0.0, "La": 0.0, "Na": 0.01}, "lowest_empty_state_shares": {"O": 0.4, "Si": 0.0, "Hf": 0.6, "La": 0.0, "Na": 0.0}, "threshold_shift_V": 0.583, "largest_force_left_eV_per_angstrom": 0.117, "dopants": {"La": {"effective_coordination_number": 6.04, "oxygen_bond_angstrom": 2.431, "share_of_its_oxygens_on_Si": 0.39, "share_of_its_oxygens_on_Hf": 0.64}, "Na": {"effective_coordination_number": 3.51, "oxygen_bond_angstrom": 2.365, "share_of_its_oxygens_on_Si": 0.89, "share_of_its_oxygens_on_Hf": 0.16}}, "Si_O_Si_bridges": 41, "oxygens_on_one_Si": 14, "O_O_bonds": 0}, "structure_from_the_learned_potentials": {"cell_angstrom": [10.5, 10.5, 30.0], "elements": "O O O Si O Si Si Si O O O O O O Si O Si Si O O O O O O Si O Si O O Si Si Si O Si O O O Si Si O O O O O O O O Si O O O Si O Si O O O O O O Si O Si O Si O Si O Si O Si O O O O O O O Hf O O O O O O Hf Hf Hf O Hf O Hf O O Hf O O O O O O O O O O Hf O O Hf O O O O Hf O Hf Hf O O O O Hf O Hf O O Hf O O O Hf Hf O O Hf Hf Hf Hf O Hf Hf O O Hf La O Na Na O O O O O O O O Na O Na La O La La O Na La La Na", "tags": "101000111111111001111000110001010101111100111011101011100000001001110000112112112122122211111222121211211222112211112222212112211111212222212221111111111111111111111111", "positions_angstrom": [[6.804, 8.337, 11.268], [4.009, 0.845, 5.769], [5.291, 9.465, 19.301], [4.506, 9.771, 5.884], [3.148, 3.468, 6.236], [2.521, 4.906, 6.833], [4.739, 5.857, 9.07], [9.046, 2.97, 9.248], [4.106, 4.736, 13.075], [4.677, 10.179, 15.167], [0.226, 2.922, 14.858], [6.394, 8.447, 14.341], [3.912, 8.505, 10.878], [8.626, 10.194, 12.078], [6.154, 3.481, 10.199], [4.399, 2.02, 8.129], [7.486, 9.611, 6.075], [3.723, 1.791, 9.625], [9.097, 9.95, 15.066], [3.195, 0.26, 9.829], [7.646, 2.922, 10.036], [7.993, 0.663, 5.934], [10.472, 0.589, 6.319], [8.596, 8.468, 5.661], [5.411, 9.154, 11.137], [6.008, 6.44, 12.915], [9.773, 7.464, 6.217], [3.448, 8.718, 5.173], [9.188, 4.302, 8.346], [2.557, 9.43, 10.588], [3.411, 1.947, 6.832], [7.215, 7.121, 13.767], [0.634, 7.739, 5.328], [1.205, 3.463, 10.821], [2.069, 1.305, 7.49], [5.091, 9.859, 12.593], [1.586, 8.313, 9.748], [10.359, 10.031, 16.018], [8.392, 8.708, 11.639], [5.795, 4.594, 9.027], [2.666, 6.396, 6.125], [0.243, 10.16, 8.714], [9.423, 8.374, 10.331], [2.47, 2.733, 10.041], [1.265, 2.871, 12.394], [9.349, 5.873, 6.144], [5.752, 9.948, 9.752], [4.866, 9.051, 14.029], [4.397, 5.914, 10.686], [8.902, 1.745, 8.212], [5.036, 2.311, 10.483], [9.834, 4.478, 6.858], [6.244, 4.251, 11.622], [1.433, 3.488, 13.924], [1.106, 4.997, 10.726], [1.863, 9.152, 7.013], [10.144, 7.732, 7.794], [6.03, 9.548, 5.302], [9.42, 3.087, 6.053], [0.948, 4.583, 7.007], [9.185, 1.55, 6.612], [3.348, 5.159, 8.19], [5.157, 5.362, 12.068], [7.209, 9.273, 7.638], [2.166, 7.961, 5.899], [1.51, 5.099, 14.155], [0.053, 8.552, 9.165], [8.507, 7.544, 12.86], [1.078, 0.036, 7.374], [4.611, 9.432, 7.482], [5.838, 8.989, 8.436], [5.655, 7.423, 8.825], [5.789, 4.39, 21.206], [2.868, 8.11, 20.217], [1.657, 4.356, 24.775], [0.648, 6.256, 19.019], [8.12, 7.825, 20.745], [4.096, 0.847, 24.825], [9.834, 0.872, 19.18], [1.265, 0.176, 15.46], [1.692, 2.61, 22.818], [0.418, 0.931, 21.152], [1.656, 0.856, 24.771], [6.908, 7.851, 24.776], [3.44, 2.858, 19.497], [5.533, 4.35, 23.302], [0.285, 4.353, 23.299], [8.202, 6.1, 24.399], [0.355, 8.624, 16.67], [6.996, 2.855, 20.696], [5.648, 7.675, 21.139], [1.724, 6.286, 20.64], [7.12, 1.917, 15.435], [4.098, 4.349, 24.826], [5.533, 0.849, 23.303], [9.346, 0.852, 24.827], [8.349, 2.356, 19.093], [1.694, 9.601, 22.817], [3.007, 4.274, 17.129], [9.349, 4.351, 24.825], [2.799, 2.808, 14.58], [3.989, 7.32, 17.372], [9.665, 2.604, 23.009], [8.335, 6.039, 18.867], [8.434, 4.309, 16.984], [8.2, 9.599, 24.401], [9.67, 9.604, 23.012], [4.416, 2.599, 23.012], [6.846, 9.418, 20.693], [8.349, 4.37, 20.872], [6.943, 6.102, 22.816], [9.668, 6.102, 23.006], [0.532, 7.904, 21.215], [7.028, 2.781, 17.156], [5.748, 4.436, 16.818], [4.36, 4.428, 18.552], [8.198, 2.601, 24.402], [4.418, 9.598, 23.009], [6.944, 9.596, 22.818], [6.908, 4.353, 24.772], [1.658, 7.85, 24.769], [4.656, 1.019, 19.097], [1.694, 6.098, 22.813], [7.215, 5.99, 17.125], [6.188, 0.946, 17.757], [4.418, 6.099, 23.009], [0.282, 0.855, 23.302], [6.028, 0.94, 21.005], [3.069, 0.65, 20.632], [3.48, 5.719, 19.828], [1.728, 9.644, 20.744], [1.902, 2.437, 20.685], [9.35, 7.849, 24.822], [8.358, 10.116, 19.613], [0.285, 7.85, 23.297], [5.536, 7.848, 23.302], [2.949, 6.098, 24.398], [2.948, 2.601, 24.4], [4.098, 7.848, 24.826], [7.167, 6.059, 20.661], [2.95, 9.598, 24.4], [6.942, 2.6, 22.819], [6.905, 0.85, 24.772], [4.524, 7.547, 19.266], [3.557, 5.517, 15.135], [7.553, 7.96, 17.286], [8.841, 1.283, 13.785], [2.022, 0.736, 13.425], [0.978, 4.325, 21.038], [5.89, 6.01, 18.925], [9.854, 0.628, 17.203], [3.717, 7.943, 14.299], [7.597, 6.207, 15.044], [3.315, 0.61, 17.69], [5.81, 2.983, 19.002], [0.687, 9.828, 19.104], [10.36, 0.497, 10.958], [0.768, 2.391, 18.994], [5.029, 2.32, 13.824], [9.58, 8.042, 18.739], [10.307, 2.694, 10.235], [2.815, 9.133, 16.474], [9.846, 4.342, 19.012], [1.7, 9.892, 11.816], [2.138, 6.62, 11.6], [1.805, 2.219, 16.678], [7.041, 10.017, 16.165], [9.597, 4.97, 14.871]]}, "structure_after_r2SCAN": {"cell_angstrom": [10.5, 10.5, 30.0], "elements": "O O O Si O Si Si Si O O O O O O Si O Si Si O O O O O O Si O Si O O Si Si Si O Si O O O Si Si O O O O O O O O Si O O O Si O Si O O O O O O Si O Si O Si O Si O Si O Si O O O O O O O Hf O O O O O O Hf Hf Hf O Hf O Hf O O Hf O O O O O O O O O O Hf O O Hf O O O O Hf O Hf Hf O O O O Hf O Hf O O Hf O O O Hf Hf O O Hf Hf Hf Hf O Hf Hf O O Hf La O Na Na O O O O O O O O Na O Na La O La La O Na La La Na", "tags": "101000111111111001111000110001010101111100111011101011100000001001110000112112112122122211111222121211211222112211112222212112211111212222212221111111111111111111111111", "positions_angstrom": [[6.811, 8.514, 11.225], [4.009, 0.845, 5.769], [5.311, 9.969, 19.134], [4.506, 9.771, 5.884], [3.148, 3.468, 6.236], [2.521, 4.906, 6.833], [4.727, 5.88, 9.048], [9.022, 2.975, 9.242], [4.261, 4.865, 13.086], [4.692, 10.58, 14.992], [0.232, 3.44, 14.746], [6.368, 8.757, 14.213], [3.947, 8.582, 10.874], [8.62, 10.411, 11.894], [6.151, 3.558, 10.183], [4.399, 2.02, 8.129], [7.486, 9.611, 6.075], [3.718, 1.855, 9.624], [9.07, 10.439, 14.882], [3.2, 0.327, 9.857], [7.613, 2.928, 10.012], [7.993, 0.663, 5.934], [10.472, 0.589, 6.319], [8.596, 8.468, 5.661], [5.413, 9.316, 11.076], [6.018, 6.667, 12.823], [9.773, 7.464, 6.217], [3.448, 8.718, 5.173], [9.188, 4.302, 8.346], [2.575, 9.488, 10.618], [3.411, 1.947, 6.832], [7.189, 7.426, 13.663], [0.634, 7.739, 5.328], [1.186, 3.586, 10.691], [2.069, 1.305, 7.49], [5.081, 10.143, 12.45], [1.605, 8.367, 9.775], [10.347, 10.514, 15.817], [8.404, 8.9, 11.552], [5.796, 4.634, 8.986], [2.666, 6.396, 6.125], [0.243, 10.16, 8.714], [9.432, 8.423, 10.309], [2.438, 2.786, 9.967], [1.294, 3.131, 12.3], [9.349, 5.873, 6.144], [5.744, 10.044, 9.669], [4.861, 9.4, 13.905], [4.387, 5.96, 10.66], [8.902, 1.745, 8.212], [4.996, 2.435, 10.503], [9.834, 4.478, 6.858], [6.326, 4.406, 11.56], [1.463, 3.868, 13.77], [1.093, 5.105, 10.458], [1.863, 9.152, 7.013], [10.144, 7.732, 7.794], [6.03, 9.548, 5.302], [9.42, 3.087, 6.053], [0.948, 4.583, 7.007], [9.185, 1.55, 6.612], [3.348, 5.159, 8.19], [5.232, 5.506, 12.017], [7.209, 9.273, 7.638], [2.166, 7.961, 5.899], [1.6, 5.494, 13.821], [0.074, 8.562, 9.16], [8.527, 7.799, 12.816], [1.078, 0.036, 7.374], [4.611, 9.432, 7.482], [5.838, 8.989, 8.436], [5.655, 7.423, 8.825], [5.792, 4.895, 21.027], [2.859, 8.623, 19.964], [1.692, 4.868, 24.593], [0.68, 6.75, 18.827], [8.118, 8.332, 20.584], [4.131, 1.359, 24.643], [9.847, 1.364, 18.994], [1.256, 0.635, 15.251], [1.728, 3.122, 22.637], [0.428, 1.429, 20.972], [1.691, 1.368, 24.59], [6.944, 8.363, 24.594], [3.445, 3.347, 19.314], [5.569, 4.862, 23.12], [0.321, 4.865, 23.118], [8.237, 6.611, 24.218], [0.328, 9.104, 16.482], [6.998, 3.354, 20.51], [5.657, 8.183, 20.965], [1.742, 6.792, 20.442], [7.096, 2.413, 15.245], [4.134, 4.861, 24.644], [5.569, 1.36, 23.121], [9.382, 1.364, 24.646], [8.365, 2.835, 18.963], [1.73, 10.113, 22.636], [2.988, 4.775, 16.98], [9.385, 4.863, 24.643], [2.79, 3.176, 14.482], [4.06, 7.818, 17.196], [9.7, 3.116, 22.828], [8.353, 6.546, 18.722], [8.427, 4.774, 16.863], [8.235, 10.111, 24.219], [9.705, 10.116, 22.83], [4.452, 3.111, 22.83], [6.86, 9.932, 20.512], [8.349, 4.87, 20.718], [6.979, 6.614, 22.634], [9.703, 6.614, 22.824], [0.556, 8.413, 21.033], [7.022, 3.267, 16.962], [5.726, 4.923, 16.657], [4.361, 4.921, 18.389], [8.234, 3.113, 24.221], [4.454, 10.11, 22.828], [6.98, 10.108, 22.637], [6.944, 4.865, 24.59], [1.693, 8.362, 24.587], [4.656, 1.497, 18.904], [1.73, 6.61, 22.631], [7.213, 6.47, 17.005], [6.198, 1.439, 17.571], [4.454, 6.611, 22.828], [0.318, 1.367, 23.12], [6.049, 1.444, 20.846], [3.076, 1.146, 20.451], [3.5, 6.23, 19.661], [1.74, 10.143, 20.551], [1.914, 2.933, 20.502], [9.385, 8.361, 24.64], [8.379, 10.61, 19.441], [0.321, 8.362, 23.115], [5.572, 8.36, 23.121], [2.985, 6.61, 24.216], [2.984, 3.112, 24.219], [4.134, 8.36, 24.644], [7.183, 6.56, 20.492], [2.985, 10.11, 24.218], [6.977, 3.111, 22.638], [6.941, 1.362, 24.59], [4.547, 8.047, 19.094], [3.594, 5.919, 14.983], [7.559, 8.444, 17.12], [8.792, 1.681, 13.492], [2.219, 1.081, 13.23], [0.995, 4.831, 20.862], [5.901, 6.494, 18.769], [9.865, 1.109, 17.019], [3.7, 8.319, 14.199], [7.582, 6.56, 14.956], [3.329, 1.054, 17.509], [5.821, 3.476, 18.825], [0.71, 10.331, 18.908], [10.456, 0.551, 10.902], [0.773, 2.887, 18.826], [5.079, 2.728, 13.868], [9.595, 8.539, 18.579], [10.282, 2.747, 10.238], [2.77, 9.554, 16.293], [9.845, 4.833, 18.86], [1.743, 9.975, 11.854], [2.049, 6.641, 11.591], [1.777, 2.663, 16.524], [7.022, 10.467, 15.984], [9.605, 5.413, 14.715]]}, "run_times": ["melt and quench of 2 cells with the learned potential PET-MAD, 64 runs (168 atoms): 3,001 to 10,819 s each on 4 vCPUs (AMD EPYC, Intel Xeon).", "r²SCAN relaxation, 126 runs (168 atoms): 140 to 1,086 s each on 16 vCPUs (AMD EPYC, Intel Xeon).", "HSE06 single point, 4 runs (168 atoms): 629 to 934 s each on 16 vCPUs (AMD EPYC, Intel Xeon)."]}